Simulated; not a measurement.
{"formula": "MoRh6Zn5", "space_group": "Cmmm", "property": "electric field gradients and quadrupole couplings", "method": {"name": "r²SCAN", "program": "dft", "known_error": "In our tests on 74 crystals, 83 quadrupole couplings of various elements lay typically 10% from the measured ones, and within 25% four times in five, though small ones can be far off."}, "notes": ["The gradients are for atoms at rest. Vzz is the tensor's principal value of largest size. A coupling is the size of eQVzz/h, for the isotope's tabulated quadrupole moment Q (Stone, IAEA, INDC(NDS)-0833, 2021). A site's number counts its element's sites in the structure's order."], "caution": "Some of these results are doubtful; see the notes after them.", "structure": {"cell": {"a": 4.263, "b": 12.733, "c": 6}, "sites": [["Mo", "2a", 0, 0, 0], ["Rh", "4l", 0, 0.5, 0.2501], ["Rh", "8n", 0, 0.1645, 0.2507], ["Zn", "2d", 0, 0, 0.5], ["Zn", "4i", 0, 0.3313, 0], ["Zn", "4j", 0, 0.3328, 0.5]], "relaxed_in": "r²SCAN", "starting_structure": "a guess, made by putting other elements into another crystal's structure, and relaxing or resizing it with learned potentials"}, "values": {"sites": {"Mo": {"Vzz_1e21_V_per_m2": 0.6, "asymmetry": 0.83, "isotope": "95Mo", "quadrupole_coupling_size_MHz": 0.317, "highest_NQR_line_MHz": 0.086}, "Rh1": {"Vzz_1e21_V_per_m2": -4.31, "asymmetry": 0.66}, "Rh2": {"Vzz_1e21_V_per_m2": 5.63, "asymmetry": 0.09}, "Zn1": {"Vzz_1e21_V_per_m2": 1.35, "asymmetry": 0.64, "Vzz_axis": "along a", "isotope": "67Zn", "quadrupole_coupling_size_MHz": 3.97, "highest_NQR_line_MHz": 1.12}, "Zn2": {"Vzz_1e21_V_per_m2": -0.16, "asymmetry": 0.01, "Vzz_axis": "along a", "isotope": "67Zn", "quadrupole_coupling_size_MHz": 0.472, "highest_NQR_line_MHz": 0.142}, "Zn3": {"Vzz_1e21_V_per_m2": -0.5, "asymmetry": 0.31, "Vzz_axis": "along a", "isotope": "67Zn", "quadrupole_coupling_size_MHz": 1.46, "highest_NQR_line_MHz": 0.431}}}, "ground_state": {"method": "r²SCAN", "program": "dft", "energy_above_hull_meV_per_atom": 0, "magnetic_order": "none"}, "notes_on_the_results": {"notes": ["At Zn2, a coarser mesh of k-points changes the gradient by 15%.", "At Zn3, a coarser mesh of k-points changes the gradient by 5%.", "At Mo, Rh1 and Rh2, a coarser mesh of k-points may change the gradient by up to a quarter, or by 0.04 × 10²¹ V/m² where it is small.", "Where the asymmetry is near 1, Vzz's sign and axis say little."]}, "run_times": {"this_property": ["r²SCAN single point with electric field gradients (12 atoms, 1,152 k-points): 18 s on 16 vCPUs (AMD EPYC).", "r²SCAN single point with electric field gradients (12 atoms, 540 k-points): 34 s on 4 vCPUs (AMD EPYC).", "Together these used 7.1 vCPU-minutes."]}}